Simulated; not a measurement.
{"formula": "SrLa3Mn3CrO12", "space_group": "R3", "property": "magnetocrystalline anisotropy and orbital moments", "method": {"name": "r²SCAN with spin–orbit coupling, in the projected form, by second variation, without the spins' canting", "program": "dft", "known_error": "On insulators with first-row d³ or high-spin d⁵ ions in our tests, it missed the measured anisotropy by up to 0.35 meV per magnetic atom. On eight of those in the DFT code, second variation missed by up to 0.13 meV, which was half of that crystal's measured value, and gave the wrong sign for one with a tiny anisotropy. r²SCAN has no unique form for spins that can tilt. On 60 random magnets with small cells, in the DFT code but with older PAW data and coarser k-meshes, the spin–orbit part in its multicollinear form, which we trust less, differed from the projected form's by a median of 21%, and had the other sign for 6."}, "notes": ["The anisotropy is for 0 K, and includes the dipolar energy. We haven't tested the orbital moments against measurements.", "The remaining notes are on the crystal's structure and ground state.", "In our tests on oxides, the gap in r²SCAN with a U missed measured ones by 0.5 eV on average, and was about as often too wide as too narrow.", "r²SCAN+U can choose the wrong magnetic order, or give one to a crystal that really has none."], "caution": "Some of these results are doubtful; see the notes after them.", "structure": {"cell": {"a": 5.517, "c": 26.697}, "sites": [["Sr", "3a", 0, 0, 0.0002], ["La", "3a", 0, 0, 0.252], ["La", "3a", 0, 0, 0.4993], ["La", "3a", 0, 0, 0.7481], ["Mn", "3a", 0, 0, 0.3752], ["Mn", "3a", 0, 0, 0.6252], ["Mn", "3a", 0, 0, 0.8744], ["Cr", "3a", 0, 0, 0.1249], ["O", "9b", 0.0033, 0.5577, 0.4999], ["O", "9b", 0.0103, 0.5451, 0.0012], ["O", "9b", 0.114, 0.3405, 0.085], ["O", "9b", 0.1169, 0.3399, 0.5806]], "relaxed_in": "r²SCAN+U (U = 1.7 eV on Mn and 1 eV on Cr)", "starting_structure": "a calculated one from the Alexandria database"}, "values": {"anisotropy_constant_MJ_per_m3": 0.026, "anisotropy_energy_meV_per_magnetic_atom": 0.0094, "easy_axis": "c", "direction_is_clear_of_the_known_error": false, "spin_magnetisation_T": 0.4, "orbital_moments_μB": {"spins along c": {"Mn1": -0.012, "Mn2": -0.006, "Mn3": -0.014, "Cr": -0.024}, "spins along a": {"Mn1": -0.012, "Mn2": -0.006, "Mn3": -0.011, "Cr": -0.023}}}, "ground_state": {"method": "r²SCAN+U", "program": "dft", "energy_above_hull_meV_per_atom": 9, "magnetic_order": "ferrimagnetic"}, "notes_on_the_results": {"notes": ["In the calculated order, spins are opposed in all of the Cr–Mn3 pairs at 3.88 Å and in all of the Cr–Mn1 pairs at 3.88 Å. An element's sites are numbered as they come in the structure. The real crystal's pattern can be another.", "Spin–orbit coupling is added to the collinear state by second variation. In r²SCAN the spin moments within atomic spheres are Mn1 2.82, Mn2 3.60, Mn3 2.80, Cr −2.29 μB. This calculation leaves out the U, so its moments and gap differ from the ground state's. The magnetic atoms are taken to be those of Mn1, Mn2, Mn3 and Cr. Without spin–orbit coupling, and on a rough k-mesh, the gap is about 0.4 eV.", "The easy axis comes out as c. Spins at right angles to it, along a, cost 0.0094 meV per magnetic atom more, so K = 0.0257 MJ/m³, to within about 0.0002 from the k-points and their smearing. K is less than semilocal functionals usually miss by in an insulator, so which direction is easier isn't settled.", "In meV per magnetic atom, the energy along a less that along c is made of +0.0242 from spin–orbit coupling in second variation and −0.0148 from the dipolar fields between the atoms (without a sample's shape). Half the change in each element's spin–orbit energy is Sr +0.0003, La +0.0021, Mn +0.0162, Cr +0.0062, O −0.0006. That splits what two elements cause together equally between them, and would add up to the first part if second order were exact.", "Orbital moments are means over a site's atoms, projected on orthogonalised (Löwdin) atomic orbitals, in second variation, and positive where parallel to the atom's spin.", "The anisotropy field 2|K|/M would be 0.163 T and the hardness 0.45, but no field, magnetic hardness or energy product is given as a value, since K's sign isn't settled.", "The dipolar part is summed over the spin density of the run without spin–orbit coupling. It leaves out each atom's field on itself, taking an atom to be all the points that lie nearest to it. With touching spheres as the atoms, it would be −0.0135 meV per magnetic atom, in place of −0.0148.", "In its projected form, r²SCAN sees the spin density only along the direction that is being tested, so a tilt of the spins away from that direction has no exchange field. Symmetry lets the spins cant when they lie along some of these directions. The projected form leaves out the energy of that canting, which can exceed the whole anisotropy, and reverse its sign. Second variation in the multicollinear form, which includes canting but can also give an ion a false anisotropy, above all one of spin ½, would make the whole energy along a less that along c −0.0100 meV per magnetic atom, in place of +0.0094, and a the easiest direction.", "The finest k-mesh has 512 points, with a smearing of 0.05 eV. The directions are compared by their free energies at that smearing. The PAW data and the cutoff, of 594 eV, are the defaults of the DFT code."]}, "run_times": {"this_property": ["r²SCAN single point (20 atoms, 64 k-points, spin-polarised): 41 s on 4 vCPUs (Intel Xeon).", "NumPy and SciPy, dipolar sum over the spin density: 15 s on 4 vCPUs (Intel Xeon).", "r²SCAN single point with force-theorem magnetic anisotropy, continued from the converged state, 3 runs (20 atoms, 64 k-points, spin-polarised): from 1.9 min to 8.5 min (512-point k-mesh for the non-self-consistent bands) on 4 vCPUs (Intel Xeon), summing to 16 min.", "Together these used 67 vCPU-minutes."]}}